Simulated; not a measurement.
{"formula": "La3Fe2Pd2Ge4", "space_group": "Immm", "property": "relaxed structure and formation energy", "method": {"name": "r²SCAN", "program": "dft", "known_error": "On magnetic metals in our tests, it missed measured formation enthalpies by 0.08 eV per atom and volumes by 2% on average. Its competing phases and elements may have used any of our builds. Put on one zero, their energies agreed within 0.13 meV per atom in nine of ten, but about one magnetic run in fifty ended in another state."}, "notes": ["A learned potential took the relaxation's first steps, and DFT finished it. No distortion of lower symmetry was looked for, except any that an order of spins or orbitals brings, so the crystal may be unstable against one.", "The hull is built from a list of measured and predicted phases of these elements, in the same method. Most of those were relaxed by a learned potential and then loosely by DFT, which in a few left the potential's cell as it was.", "In our tests the cohesive energies of 22 transition metals missed by 0.4 eV per atom on average, and a compound carries its elements' errors in proportion.", "The states at the Fermi level are averaged over about 0.1 eV.", "A label such as La1 counts that element's sites, in the structure's order.", "Our list of phases has no other structure of this formula, so none was compared.", "r²SCAN puts the magnetic metals Cr, Fe and Co too low in energy beside many of their compounds, so one that has been made can seem unstable, most of all where that element is among its competing phases. In our tests, the formation energies of CoSb, Co₂P, Zr₂Co, HfCo₂, FeGe, FeSi and Cr₃Si lay about 0.1 to 0.2 eV per atom above measured ones, but those of Pt's alloys with Cr or Fe (CrPt₃, FePt, FePt₃ and Fe₃Pt) lay about as far below.", "r²SCAN can give a metal moments that are too large, or that the real one lacks, and can choose the wrong order."], "caution": "Some of these results are doubtful; see the notes after them.", "values": {"formation_energy_eV_per_atom": -0.758, "energy_above_hull_meV_per_atom": 54, "cohesive_energy_eV_per_atom": 4.83, "band_gap_eV": 0.0, "states_at_fermi_level_per_eV_per_atom": 0.35, "unenhanced_sommerfeld_coefficient_mJ_per_K2_per_mol_of_atoms": 0.83, "density_g_per_cm3": 7.45, "volume_Å3_per_atom": 20.91, "magnetic_order": "antiferromagnetic", "kind_of_order_is_decided_in_this_method": true, "net_moment_μB_per_formula_unit": 0.0, "dimensions_of_bonding": 3, "is_polar": false, "nearest_neighbours_Å": {"Fe–Ge": 2.47, "Pd–Ge": 2.5, "La–Ge": 3.25}, "neighbours": {"La1": "8 Ge at 3.25 Å and 4 Pd at 3.26 Å", "La2": "6 Ge (4 at 3.25 and 2 at 3.30 Å), 4 Pd at 3.27 Å and 4 Fe (2 at 3.31 and 2 at 3.38 Å) [1 more Ge at 3.92 Å]", "Fe": "4 Ge (2 at 2.47 and 2 at 2.53 Å), 4 Fe at 3.00 Å and 4 La (2 at 3.31 and 2 at 3.38 Å)", "Pd": "3 Ge (2 at 2.50 and 1 at 2.57 Å) and 6 La (2 at 3.26 and 4 at 3.27 Å)", "Ge1": "2 Pd at 2.50 Å, 1 Ge at 2.50 Å and 6 La (4 at 3.25 and 2 at 3.30 Å)", "Ge2": "4 Fe (2 at 2.47 and 2 at 2.53 Å), 1 Pd at 2.57 Å and 4 La at 3.25 Å"}, "lowest_mixture_of_other_formulas": [{"formula": "La2PdGe3", "space_group": "Fmmm", "share_of_atoms": 0.545, "formation_energy_eV_per_atom": -0.979, "structure_is_from": "Alexandria"}, {"formula": "LaPdGe", "space_group": "Pnma", "share_of_atoms": 0.273, "formation_energy_eV_per_atom": -1.019, "structure_is_by_analogy": true}, {"formula": "Fe", "share_of_atoms": 0.182}], "energy_above_that_mixture_meV_per_atom": 54}, "structure": {"cell": {"a": 4.16, "b": 4.318, "c": 25.609}, "sites": [["La", "2a", 0, 0, 0], ["La", "4j", 0.5, 0, 0.3512], ["Fe", "4i", 0, 0, 0.2505], ["Pd", "4j", 0.5, 0, 0.0979], ["Ge", "4i", 0, 0, 0.4511], ["Ge", "4j", 0.5, 0, 0.1982]], "relaxed_in": "r²SCAN", "before_relaxation": {"source": "a calculated one from the Open Quantum Materials Database", "space_group": "Immm", "cell": {"a": 4.171, "b": 4.321, "c": 24.888}, "sites": [["La", "2a", 0, 0, 0], ["La", "4j", 0.5, 0, 0.3456], ["Fe", "4i", 0, 0, 0.2504], ["Pd", "4j", 0.5, 0, 0.1018], ["Ge", "4i", 0, 0, 0.4499], ["Ge", "4j", 0.5, 0, 0.2052]]}}, "notes_on_the_results": {"notes": ["The formation energy is relative to double hcp La, ferromagnetic bcc Fe, fcc Pd (ferromagnetic in r²SCAN, unlike the real metal; the moments lower that metal by about 10 meV per Pd atom) and diamond Ge.", "In its magnetic order, a distortion strains the crystal by up to 1.1%, which is averaged out in the structure that is given."]}, "run_times": {"relaxation_and_ground_state": ["The learned potential PET-OMat, first guess at the structure, which DFT may not use (11 atoms): 12 s on 4 vCPUs (AMD EPYC).", "r²SCAN single point, 2 runs (11 atoms): 15 s (200 k-points, light settings) and 24 s (49 k-points, spin-polarised) on 4 vCPUs (AMD EPYC).", "r²SCAN single point, 13 runs (spin-polarised): from 12 s (11 atoms, 200 k-points, light settings) to 73 s (22 atoms, 216 k-points) on 16 vCPUs (AMD EPYC), summing to 6.4 min.", "r²SCAN relaxation, 2 runs (spin-polarised): 44 s (11 atoms, 200 k-points, 8 steps) and 71 s (22 atoms, 100 k-points, 6 steps) on 16 vCPUs (AMD EPYC).", "r²SCAN single point with band energies (22 atoms, 216 k-points, bands at 196 k-points, spin-polarised): 2.8 min on 16 vCPUs (AMD EPYC).", "Together these used 3.0 vCPU-hours."]}}